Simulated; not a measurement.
{"formula": "Hf2NiPdSn2", "space_group": "Pm", "property": "spin–orbit splittings at the band edges", "method": {"name": "r²SCAN with spin–orbit coupling", "program": "dft", "known_error": "In our tests on 11 semiconductors with no atom heavier than tellurium, r²SCAN's split-off energies were typically 5% under the measured ones (in Carrier and Wei, arXiv:cond-mat/0403409), while its gaps are usually too narrow, and its spin splittings have had only one test against measurement (Sakano et al., arXiv:1205.3005)."}, "notes": ["The bands, and so the gap, were made self-consistent with spin–orbit coupling, with no atom moved.", "Coordinates of k are in the reciprocal axes of the conventional cell.", "The remaining notes are on the crystal's structure and ground state.", "In an intermetallic compound, boride, carbide or silicide of a transition metal, the gap in r²SCAN can be too wide as well as too narrow."], "values": {"r²SCAN_gap_without_the_coupling_eV": 0.27, "r²SCAN_gap_with_the_coupling_eV": 0.26, "valence_top_at": "near k = (0.08, 0, −0.25)", "conduction_bottom_at": "zone-boundary point k = (0.5, 0.5, −0.5)", "valence_spin_splitting_meV": 25, "valence_spin_splitting_coefficient_α_eV_Å": 0.16, "conduction_spin_splitting_meV": 0, "conduction_spin_splitting_coefficient_α_eV_Å": "under 0.05"}, "structure": {"cell": {"a": 7.608, "b": 4.382, "c": 14.546, "beta": 99.85}, "sites": [["Hf", "1a", 0, 0, 0], ["Hf", "1a", 0.2426, 0, 0.7502], ["Hf", "1a", 0.4917, 0, 0.5021], ["Hf", "1a", 0.747, 0, 0.2444], ["Hf", "1b", 0.006, 0.5, 0.5039], ["Hf", "1b", 0.2469, 0.5, 0.2445], ["Hf", "1b", 0.5021, 0.5, 0.0035], ["Hf", "1b", 0.7597, 0.5, 0.7556], ["Ni", "1a", 0.1863, 0, 0.5651], ["Ni", "1a", 0.6878, 0, 0.0623], ["Ni", "1a", 0.9403, 0, 0.8155], ["Ni", "1b", 0.187, 0.5, 0.0616], ["Pd", "1a", 0.4339, 0, 0.31], ["Pd", "1b", 0.4375, 0.5, 0.8146], ["Pd", "1b", 0.6872, 0.5, 0.5658], ["Pd", "1b", 0.9368, 0.5, 0.3106], ["Sn", "1a", 0.1237, 0, 0.3796], ["Sn", "1a", 0.3716, 0, 0.1191], ["Sn", "1a", 0.6328, 0, 0.8787], ["Sn", "1a", 0.8809, 0, 0.6296], ["Sn", "1b", 0.1217, 0.5, 0.8787], ["Sn", "1b", 0.368, 0.5, 0.6256], ["Sn", "1b", 0.6248, 0.5, 0.3759], ["Sn", "1b", 0.8741, 0.5, 0.1196]], "relaxed_in": "r²SCAN", "starting_structure": "a calculated one from the Open Quantum Materials Database"}, "ground_state": {"method": "r²SCAN", "program": "dft", "energy_above_hull_meV_per_atom": 12, "magnetic_order": "none"}, "notes_on_the_results": {"notes": ["Without the coupling, neither edge is a threefold level that lies clear of the other bands, so no split-off energy is given.", "Spins at the valence edge: the band's two branches lie 25 meV apart. The edge lies 0.119 Å⁻¹ from Γ, where time reversal makes them meet, and 5.6 meV higher than the band there. Near Γ they part by 2αk, with a linear coefficient α of 0.16 eV Å along [0 1 0], under 0.05 along [3 0 −1], and next to nothing at right angles to both. The edge was found in a direction in which α is under 0.05 eV Å. The spins keep mostly to one axis, roughly along [1 0 −1]. Their component along it makes up 92% of their squared length, with each direction of k weighted by its splitting squared. Rashba's pattern makes up 25% of the spins' squared length, with the same weights.", "Spins at the conduction edge: the band's two branches lie within 1 meV of each other. Near the zone-boundary point k = (0.5, 0.5, −0.5) they have no splitting that is linear in k, or one with a coefficient under 0.05 eV Å. The fit gives about 0.019, which is too small to be resolved here."]}, "run_times": {"this_property": ["r²SCAN+SOC single point with band energies (24 atoms, 36 k-points, with a search for the band edges over many further k-points): 13 min on 16 vCPUs (Intel Xeon)."]}}